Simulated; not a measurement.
{"formula": "PdPt3B2", "space_group": "Pm", "property": "electric field gradients and quadrupole couplings", "method": {"name": "r²SCAN", "program": "our DFT code", "known_error": "These runs use's own PAW data, which differ from the ground state's."}, "notes": ["The gradients are for atoms at rest. Vzz is the tensor's principal value of largest size. A coupling is the size of eQVzz/h, for the isotope's tabulated quadrupole moment Q (Stone, IAEA, INDC(NDS)-0833, 2021). A site's number counts its element's sites in the structure's order.", "Spin–orbit coupling is left out, which can move the gradients at and beside Pt. In our tests it moved some heavy elements' by next to nothing, and Bi's in Bi₂Se₃ by over half."], "caution": "Some of these results are doubtful; see the notes after them.", "values": {"sites": {"Pd": {"Vzz_1e21_V_per_m2": -5.83, "asymmetry": 0.6, "isotope": "105Pd", "quadrupole_coupling_size_MHz": 93.0, "highest_NQR_line_MHz": 26.3}, "Pt1": {"Vzz_1e21_V_per_m2": -14.5, "asymmetry": 0.65, "Vzz_axis": "at 55° to its shortest bond (to B)"}, "Pt2": {"Vzz_1e21_V_per_m2": -16.8, "asymmetry": 0.49, "Vzz_axis": "at 42° to its shortest bond (to B)"}, "Pt3": {"Vzz_1e21_V_per_m2": -14.3, "asymmetry": 0.53, "Vzz_axis": "at 51° to its shortest bond (to B)"}, "B1": {"Vzz_1e21_V_per_m2": 0.58, "asymmetry": 0.94, "isotope": "11B", "quadrupole_coupling_size_MHz": 0.571, "highest_NQR_line_MHz": 0.325}, "B2": {"Vzz_1e21_V_per_m2": 0.69, "asymmetry": 0.09, "isotope": "11B", "quadrupole_coupling_size_MHz": 0.673, "highest_NQR_line_MHz": 0.337}}}, "structure": {"cell": {"a": 4.36, "b": 3.249, "c": 5.515, "beta": 91.01}, "sites": [["Pd", "1a", 0, 0, 0], ["Pt", "1a", 0.4915, 0, 0.675], ["Pt", "1b", 0.4995, 0.5, 0.174], ["Pt", "1b", 0.9928, 0.5, 0.5009], ["B", "1a", 0.7412, 0, 0.3405], ["B", "1b", 0.2626, 0.5, 0.8346]], "relaxed_in": "r²SCAN", "starting_structure": "a calculated one from the Open Quantum Materials Database"}, "ground_state": {"method": "r²SCAN", "program": "our DFT code", "energy_above_hull_meV_per_atom": 0, "magnetic_order": "none"}, "notes_on_the_results": {"notes": ["By Löwdin's projections in our DFT code, Pt1's d orbitals hold 8.88 electrons, and dxy + dx²−y² − (dxz + dyz)/2 − dz² is +0.05, with z along the axis of Vzz; Pt2's d orbitals hold 8.87 electrons, and dxy + dx²−y² − (dxz + dyz)/2 − dz² is +0.09, with z along the axis of Vzz; Pt3's d orbitals hold 8.87 electrons, and dxy + dx²−y² − (dxz + dyz)/2 − dz² is +0.12, with z along the axis of Vzz. These counts move charge from anions to cations, so they compare only between sites with like neighbours, and to about 0.03 electron. A positive imbalance makes Vzz more positive, but uneven p orbitals, which aren't counted, often outweigh it.", "The gradient at Pd, Pt1, Pt2 and Pt3 is what is left of large parts that cancel. In our repeats of gradients over 0.3 × 10²¹ V/m² that passed our other checks, our DFT code's and VASP's sizes differed by over a quarter at 3 of 36 sites of Pd.", "At Pd, B1 and B2, a coarser mesh of k-points may change the gradient by up to a quarter, or by 0.04 × 10²¹ V/m² where it is small.", "We haven't compared a gradient at Pt1, Pt2 and Pt3 with measurement, so the known error doesn't cover it.", "Where the asymmetry is near 1, Vzz's sign and axis say little."]}, "run_times": {"this_property": ["Our DFT code, r²SCAN single point with electric field gradients (6 atoms, 5,040 k-points): 3.9 min on 4 vCPUs (Intel Xeon).", "Our DFT code, r²SCAN single point with electric field gradients on a coarser k-mesh as a check (6 atoms, 2,430 k-points): 43 s on 4 vCPUs (Intel Xeon).", "Our DFT code, r²SCAN single point (6 atoms, 1,134 k-points): 46 s on 4 vCPUs (AMD EPYC).", "Together these used 22 vCPU-minutes."]}}